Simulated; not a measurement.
{"formula": "SrMg3Sn2", "space_group": "C2/m", "property": "band gap", "method": {"name": "HSE06, without phonons or spin–orbit coupling", "program": "dft", "known_error": "In our tests HSE06 closed several narrow gaps, of up to 0.3 eV, and an optical one of 0.75 eV. A zero can also be false where the real crystal has a lower symmetry."}, "structure": {"cell": {"a": 18.898, "b": 4.605, "c": 11.585, "beta": 104.32}, "sites": [["Sr", "2a", 0, 0, 0], ["Sr", "4i", 0.1556, 0, 0.7052], ["Mg", "2d", 0, 0.5, 0.5], ["Mg", "4i", 0.0419, 0, 0.3497], ["Mg", "4i", 0.2116, 0, 0.3882], ["Mg", "4i", 0.324, 0, 0.0268], ["Mg", "4i", 0.3775, 0, 0.7891], ["Sn", "4i", 0.1974, 0, 0.134], ["Sn", "4i", 0.3562, 0, 0.5297], ["Sn", "4i", 0.4655, 0, 0.2098]], "relaxed_in": "r²SCAN", "starting_structure": "a calculated one from the Alexandria database"}, "values": {"band_gap_eV": 0.0, "band_gap_with_spin_orbit_eV": null}, "ground_state": {"method": "r²SCAN", "program": "dft", "energy_above_hull_meV_per_atom": 35, "band_gap_eV": 0.0, "band_gap_with_spin_orbit_eV": 0.0, "magnetic_order": "none"}, "notes_on_the_results": {"notes": ["HSE06 with spin–orbit coupling wasn't run, since so plain a metal would have no gap with it either."]}, "run_times": {"this_property": ["HSE06 single point with band energies (18 atoms, 36 k-points, bands at 9 k-points): 35 s on 32 vCPUs (Intel Xeon)."]}}